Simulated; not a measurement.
{"formula": "Sr2Ca3As4", "space_group": "P2_1/c", "property": "band gap under pressure", "method": {"name": "r²SCAN+rVV10, from cells of slightly less and more volume with the shape and atoms relaxed, at 0 K", "program": "dft", "known_error": "In our tests of r²SCAN on nine mostly stiff crystals without moments, the gap's dE/d ln V was on average 1.0 eV from the measured one and its dE/dP 7 meV per GPa, though a soft crystal's error per GPa can be many times that."}, "caution": "The crystal's structure or ground state is in some doubt; see the notes after the results.", "structure": {"cell": {"a": 8.422, "b": 7.887, "c": 7.839, "beta": 113.66}, "sites": [["Sr", "4e", 0.3115, 0.1815, 0.451], ["Ca", "2a", 0, 0, 0], ["Ca", "4e", 0.2819, 0.6516, 0.2846], ["As", "4e", 0.0042, 0.1145, 0.6151], ["As", "4e", 0.3969, 0.5381, 0.6763]], "relaxed_in": "r²SCAN+rVV10", "starting_structure": "a guess, made by putting other elements into another crystal's structure, and relaxing or resizing it with learned potentials"}, "values": {"gap_slope_with_pressure_meV_per_GPa": -30.5, "gap_slope_with_log_volume_eV": 1.47, "least_direct_gap_slope_with_log_volume_eV": 1.57, "hydrostatic_bulk_modulus_GPa": 48.2}, "ground_state": {"method": "r²SCAN+rVV10", "program": "dft", "energy_above_hull_meV_per_atom": 0, "band_gap_eV": 0.68, "magnetic_order": "none"}, "notes_on_the_results": {"notes": ["With 2% less and more volume (steps of 0.02 in ln V), and the shape and atoms relaxed, the pressure changes by +1.00 and −0.92 GPa, which is a bulk modulus of 48.2 GPa. Each 1% of volume changes a by 0.42%, b by 0.32% and c by 0.31%, and the angles too.", "The r²SCAN+rVV10 gap changes by −29 meV when squeezed and by +29 meV when stretched, so dE/d ln V is 1.47 eV and dE/dP is −30.5 meV per GPa.", "The least direct gap changes by −32 meV when squeezed and by +31 meV when stretched, so its dE/d ln V is 1.57 eV and its dE/dP is −32.6 meV per GPa.", "The remaining notes are on the crystal's structure and ground state.", "At its size, the gap in r²SCAN+rVV10 is typically 20 to 40% too narrow, by our tests, and can be under half the real one."]}, "run_times": {"this_property": ["r²SCAN+rVV10 relaxation in a fixed cell, 7 runs (18 atoms, 90 k-points): from 21 s (1 step) to 48 s (5 steps) on 16 vCPUs (AMD EPYC), summing to 4.3 min.", "r²SCAN+rVV10 single point with band energies, 3 runs (18 atoms, 48 k-points, bands at 37 k-points): 13 to 18 s each on 16 vCPUs (AMD EPYC), summing to 49 s.", "Together these used 82 vCPU-minutes."]}}